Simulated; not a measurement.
{"formula": "ZnInON", "space_group": "Pmc2_1", "property": "relaxed structure and formation energy", "method": {"name": "r²SCAN", "program": "dft", "known_error": "On compounds other than oxides and halides in our tests, it missed measured formation enthalpies by 0.06 eV per atom and volumes by 1.6% on average. Its competing phases and elements may have used any of our builds. Put on one zero, their energies agreed within 0.13 meV per atom in nine of ten, but about one magnetic run in fifty ended in another state."}, "notes": ["A learned potential took the relaxation's first steps, and DFT finished it. No distortion of lower symmetry was looked for, except any that an order of spins or orbitals brings, so the crystal may be unstable against one.", "The hull is built from a list of measured and predicted phases of these elements, in the same method. Most of those were relaxed by a learned potential and then loosely by DFT, which in a few left the potential's cell as it was.", "Our list of phases has no other structure of this formula, so none was compared.", "The gap of an oxide of Zn, Cd, In or tetravalent Sn in r²SCAN is often half the real one."], "caution": "Some of these results are doubtful; see the notes after them.", "structure": {"cell": {"a": 3.453, "b": 5.809, "c": 5.452}, "sites": [["Zn", "2a", 0, 0.1772, 0], ["In", "2b", 0.5, 0.332, 0.4863], ["O", "2a", 0, 0.1568, 0.619], ["N", "2b", 0.5, 0.3168, 0.0973]], "relaxed_in": "r²SCAN", "before_relaxation": {"source": "a calculated one from the Open Quantum Materials Database", "space_group": "Pmc2_1", "cell": {"a": 3.447, "b": 5.851, "c": 5.5}, "sites": [["Zn", "2a", 0, 0.1752, 0], ["In", "2b", 0.5, 0.3355, 0.486], ["O", "2a", 0, 0.1577, 0.6204], ["N", "2b", 0.5, 0.3155, 0.0997]]}}, "values": {"formation_energy_eV_per_atom": -0.818, "energy_above_hull_meV_per_atom": 51, "cohesive_energy_eV_per_atom": 3.69, "band_gap_eV": 0.2, "gap_is_direct": false, "least_direct_gap_eV": 0.22, "density_g_per_cm3": 6.38, "volume_Å3_per_atom": 13.67, "magnetic_order": "none", "dimensions_of_bonding": 3, "is_polar": true, "nearest_neighbours_Å": {"Zn–N": 1.98, "Zn–O": 2.05, "In–N": 2.12}, "neighbours": {"Zn": "2 N at 1.98 Å and 2 O at 2.05 and 2.08 Å [ZnN₂O₂ tetrahedron, angles 105 to 121°]", "In": "2 N at 2.12 and 2.13 Å and 2 O at 2.13 Å [InN₂O₂ tetrahedron]", "O": "2 Zn at 2.05 and 2.08 Å and 2 In at 2.13 Å", "N": "2 Zn at 1.98 Å and 2 In at 2.12 and 2.13 Å"}, "shortest_distances_of_other_pairs_Å": {"Zn–In": 3.29, "In–In": 3.35, "Zn–Zn": 3.42}, "lowest_mixture_of_other_formulas": [{"formula": "InN", "space_group": "P6_3mc", "share_of_atoms": 0.5, "formation_energy_eV_per_atom": -0.1, "structure_is_from": "the Materials Project"}, {"formula": "ZnO", "space_group": "P6_3mc", "share_of_atoms": 0.5, "formation_energy_eV_per_atom": -1.636, "structure_is_from": "the Materials Project"}], "energy_above_that_mixture_meV_per_atom": 51}, "notes_on_the_results": {"notes": ["With a gap as narrow as this crystal's, r²SCAN can put the wrong valley lowest, as it does in Ge.", "Through its 2 O and 2 N, Zn shares corners with 4 Zn (Zn–O/N–Zn 112 to 121°) and 8 In. Through its 2 O and 2 N, In shares corners with 8 Zn and 4 In (In–N/O–In 104 to 108°).", "The formation energy is relative to hcp Zn, tetragonal In, O₂ molecules and N₂ molecules.", "No moments survive from a start with parallel spins.", "The band gap is indirect, from a point near k = (0, 0.2, 0) to Γ. At their nearest, the two edges' k-points lie 0.22 Å⁻¹ apart. The least direct gap lies at Γ. Here k is in the reciprocal axes of the conventional cell."]}, "run_times": {"relaxation_and_ground_state": ["The learned potential PET-MAD, first guess at the structure, which DFT may not use (8 atoms): 13 s on 4 vCPUs (AMD EPYC).", "r²SCAN single point, 5 runs (8 atoms): from 6 s (120 k-points, light settings) to 14 s (120 k-points, spin-polarised, light settings) on 4 vCPUs (AMD EPYC), summing to 57 s.", "r²SCAN relaxation (8 atoms, 168 k-points, 5 steps): 12 s on 4 vCPUs (AMD EPYC).", "r²SCAN single point with band energies, 2 runs (8 atoms, 192 k-points): 13 s (bands at 11 k-points) and 16 s (bands at 205 k-points) on 4 vCPUs (AMD EPYC).", "Together these used 7.4 vCPU-minutes."]}}